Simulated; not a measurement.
{"formula": "KFeMo2O8", "space_group": "C2/c", "property": "band gap", "method": {"name": "HSE06, without phonons or spin–orbit coupling", "program": "dft", "known_error": "In our tests on 44 magnetic insulators of 3d metals, HSE06 missed the measured gap, mostly an edge of absorption, by 0.7 eV on average, and was usually too wide."}, "notes": ["Whether the gap is direct is judged in the zone of the magnetic cell, which is twice as large as the crystal's primitive cell and folds its bands.", "Excitations within a partly filled d shell can absorb light far below this gap.", "The remaining notes are on the crystal's structure and ground state.", "r²SCAN+U can choose the wrong magnetic order, or give one to a crystal that really has none."], "values": {"band_gap_eV": 3.89, "gap_type": "indirect, but nearly direct", "least_direct_gap_eV": 3.91, "sizes_of_the_largest_moments_within_atomic_spheres_μB": {"Fe": 4.08}}, "structure": {"cell": {"a": 9.866, "b": 5.606, "c": 14.361, "beta": 90.8}, "sites": [["K", "4e", 0, 0.0542, 0.25], ["Fe", "4a", 0, 0, 0], ["Mo", "8f", 0.1711, 0.4779, 0.6186], ["O", "8f", 0.0766, 0.2097, 0.5998], ["O", "8f", 0.0924, 0.2795, 0.0601], ["O", "8f", 0.1584, 0.0596, 0.4185], ["O", "8f", 0.1729, 0.4592, 0.2359]], "relaxed_in": "r²SCAN+U (U = 2.5 eV on Fe and 2.7 eV on Mo)", "starting_structure": "a calculated one from the Materials Project"}, "ground_state": {"method": "r²SCAN+U", "program": "dft", "energy_above_hull_meV_per_atom": 0, "band_gap_eV": 2.92, "magnetic_order": "antiferromagnetic"}, "notes_on_the_results": {"notes": ["The remaining notes are on the crystal's structure and ground state.", "The crystal's relaxation began in space group P-3c1 with 24 atoms in the primitive cell, and didn't keep that symmetry."]}, "run_times": {"this_property": ["HSE06 single point with band energies (48 atoms, 12 k-points, bands at 10 k-points, spin-polarised): 2.4 min on 32 vCPUs (AMD EPYC)."]}}